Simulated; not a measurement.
{"material": "amorphous SiO₂/largely crystalline HfO₂ with an oxide layer of 50% Ca and 50% La, at 3.6×10¹⁴ cations/cm²", "family": "thinner and thicker dipole layers between amorphous silica and largely crystalline hafnia", "design": {"dopant": "Ca", "codopant": "La", "share": 50, "cations": 4}, "added_cations_1e14_per_cm2": {"Ca": 1.81, "La": 1.81}, "method": "Learned potentials made this structure. NEP89 quenched the two films, and PET-MAD relaxed them, and then, with every mass set to 25 u, melted the middle of the stack at 5000 K, held it at 3200 K for 4.5 ps, cooled it to 1400 K in 9 ps and then to 100 K, and relaxed it. r²SCAN at 500 eV (PAW, Γ point, dipole correction) then relaxed it for up to 12 steps, towards 0.12 eV/Å. Atoms tagged 0 stayed where the potentials put them, and those tagged 2 moved as one body. The undoped stacks' and crystalline oxides' values were calculated beforehand in the DFT code, with the same PAW files. A threshold shift is the vacuum step of a blank, which is the same stack with a layer of HfO₂, less this stack's. The blank's layer has as many cations as this one. What HSE06 adds to the blank is taken from a blank with eight. No cell was tested for whether bonds still join the silica to the hafnia.", "check_against_measurements": "At this dose the method failed its check. With La, Al and Y, mean shifts from the blank were 0.165 V off, where predicting no shift gives 0.166, though the three came out in the measured order. From the stack with no layer, which wasn't the check's zero, they were 0.05 V off. The measured values were interpolated or scaled from other doses, and the other elements and quantities are unchecked at this one. No measured shift was compared for Ca. Measured with La alone, in other stacks: −55 mV for each 10¹⁴/cm² (Suarez-Segovia et al., IEEE Electron Device Letters), and −0.35 V from a cap of unknown dose (Sato et al., VLSI Symposium 2008).", "limits": "There is no silicon channel, gate metal or fixed charge, and the layer was put at the interface by hand. The potentials have no explicit long-range electrostatics. PET-MAD's energies favour large dipoles more than r²SCAN's do, so it probably exaggerates differences between layers. The slab's free faces can set its gap. The melt's height is fixed by an assumed volume for each oxide, which the added thickness mostly repeats.", "note": "This is one small glass. Its step scatters from glass to glass by 0.6 to 1.2 V, depending on the layer, so only the mean of many is a prediction. A state's shares are as the DFT code divides it among the atoms, and another division would give other shares.", "zero_of_the_shifts": "The blank only adds HfO₂ to HfO₂, which should shift nothing, yet its vacuum step lies 0.21 ± 0.05 V from that of the stack with no layer, for an unknown cause. So the zero of these shifts is unsure by about that much, and those from the blank were mostly more negative than the measured ones.", "threshold_shift_of_all_cells_V": {"mean": -0.35, "standard_error": 0.078, "cells": 127, "mean_from_the_stack_with_no_layer": -0.136}, "r2SCAN": {"vacuum_step_hafnia_less_silica_eV": -1.243, "slab_gap_eV": 4.309, "highest_filled_state_shares": {"Si": 0.0, "O": 0.94, "Hf": 0.03, "Ca": 0.01, "La": 0.01}, "lowest_empty_state_shares": {"Si": 0.0, "O": 0.39, "Hf": 0.61, "Ca": 0.0, "La": 0.0}, "threshold_shift_V": -0.696, "largest_force_left_eV_per_angstrom": 0.055, "dopants": {"Ca": {"effective_coordination_number": 4.63, "oxygen_bond_angstrom": 2.331, "share_of_its_oxygens_on_Si": 0.5, "share_of_its_oxygens_on_Hf": 0.62}, "La": {"effective_coordination_number": 4.81, "oxygen_bond_angstrom": 2.431, "share_of_its_oxygens_on_Si": 0.45, "share_of_its_oxygens_on_Hf": 0.73}}, "Si_O_Si_bridges": 44, "oxygens_on_one_Si": 8, "O_O_bonds": 0}, "structure_from_the_learned_potentials": {"cell_angstrom": [10.5, 10.5, 28.0], "elements": "Si O O Si O O O O O O O O O O Si O O O O Si O Si O Si O O O Si O O Si O Si Si O O O O O Si O O Si Si Si Si Si O O O O O O Si Si O O O Si Si Si Si O O O O O O Si Si O O O O O Hf O O Hf Hf O O O Hf Hf O Hf O Hf O O Hf O O O O O O O O O O Hf Hf O Hf O Hf Hf Hf O O Hf O O O O O O O O Hf O O O O O O Hf O O Hf O Hf Hf O Hf O Hf Hf Hf O O O Ca O Ca O La O La O O", "tags": "011000001100101101111111010100100110011011101011111001101100001100000110122221121212221222111222221221211121111121112211121121211222111122212122111111111", "positions_angstrom": [[5.218, 5.362, 8.18], [1.112, 5.558, 11.463], [7.59, 3.868, 9.415], [4.324, 3.213, 6.291], [1.137, 1.319, 6.107], [6.629, 0.207, 6.309], [0.399, 10.289, 8.261], [4.559, 6.758, 7.621], [2.426, 3.472, 10.477], [2.67, 1.029, 12.218], [2.836, 3.386, 5.649], [2.194, 7.564, 6.837], [0.972, 8.472, 10.214], [7.838, 1.337, 8.427], [1.951, 2.254, 9.49], [9.341, 5.724, 10.269], [4.456, 1.588, 6.42], [9.221, 9.212, 10.198], [4.251, 9.883, 11.03], [1.073, 0.955, 11.957], [5.345, 5.435, 9.81], [3.96, 10.223, 9.449], [3.033, 1.053, 9.348], [6.35, 3.582, 13.746], [0.028, 6.51, 5.688], [0.302, 10.02, 12.302], [10.154, 7.907, 7.842], [10.044, 5.886, 11.727], [5.563, 3.87, 5.415], [4.366, 4.037, 7.714], [1.32, 2.826, 14.119], [4.326, 9.26, 6.468], [7.028, 4.199, 6.117], [9.063, 4.596, 9.152], [9.921, 7.498, 12.215], [3.38, 8.829, 8.833], [7.637, 2.713, 6.325], [4.451, 0.069, 13.793], [4.866, 3.11, 14.364], [1.472, 2.885, 6.386], [3.71, 5.374, 11.861], [7.376, 10.244, 12.818], [7.04, 1.194, 12.241], [0.607, 7.782, 6.519], [2.347, 4.55, 11.687], [0.201, 0.11, 6.64], [10.337, 8.783, 11.357], [6.074, 4.435, 12.381], [0.445, 1.853, 13.143], [7.263, 2.278, 13.436], [5.79, 6.998, 12.031], [1.792, 2.91, 7.977], [9.182, 0.542, 6.328], [5.31, 5.61, 11.468], [8.263, 2.369, 9.593], [9.522, 5.233, 7.738], [5.454, 1.454, 11.808], [0.828, 1.455, 10.448], [10.381, 8.952, 9.074], [7.81, 1.194, 6.825], [5.103, 0.162, 6.861], [3.623, 8.076, 7.408], [9.765, 3.095, 9.359], [7.992, 1.65, 10.992], [5.194, 0.178, 8.469], [0.514, 9.245, 5.804], [6.644, 5.122, 7.412], [0.252, 3.848, 5.912], [9.777, 5.136, 6.151], [4.204, 0.509, 12.231], [2.149, 3.917, 13.202], [8.309, 4.967, 5.429], [3.635, 1.53, 17.482], [5.45, 8.516, 20.76], [5.451, 5.798, 20.576], [1.953, 7.052, 22.158], [1.952, 5.798, 20.576], [7.11, 2.039, 18.655], [9.093, 5.968, 18.543], [5.448, 1.796, 22.149], [7.16, 9.963, 18.742], [3.698, 0.503, 22.514], [3.793, 9.91, 18.935], [7.199, 9.634, 21.046], [0.2, 4.389, 21.063], [1.947, 3.272, 20.767], [3.757, 8.346, 17.012], [7.197, 2.944, 22.583], [8.947, 1.797, 22.152], [8.95, 3.275, 20.771], [7.126, 4.339, 14.968], [4.304, 1.408, 15.435], [0.513, 1.832, 18.117], [7.199, 8.198, 22.58], [1.943, 0.548, 20.562], [8.954, 5.803, 20.582], [8.947, 0.55, 20.563], [1.952, 8.519, 20.759], [2.035, 9.713, 16.877], [0.198, 2.943, 22.585], [5.448, 0.546, 20.562], [2.437, 2.077, 15.025], [3.7, 4.386, 21.056], [2.059, 0.525, 18.391], [0.166, 4.564, 18.898], [5.264, 5.786, 18.508], [3.702, 8.2, 22.578], [1.992, 5.868, 18.426], [7.142, 3.486, 17.023], [0.15, 3.502, 17.035], [10.225, 8.094, 15.261], [3.653, 4.62, 19.024], [5.451, 7.05, 22.158], [5.328, 4.648, 16.881], [5.234, 9.959, 16.626], [5.982, 1.901, 16.463], [7.197, 0.502, 22.519], [3.703, 5.755, 22.531], [3.64, 7.091, 18.598], [1.951, 7.201, 16.793], [7.417, 8.297, 15.006], [3.701, 9.635, 21.042], [7.214, 4.865, 18.805], [1.956, 4.536, 16.891], [7.201, 5.755, 22.536], [4.224, 7.355, 15.339], [8.951, 8.521, 20.768], [0.169, 9.894, 18.831], [8.953, 0.856, 18.312], [5.45, 3.271, 20.764], [0.208, 5.756, 22.539], [1.947, 1.796, 22.15], [8.922, 10.104, 16.735], [5.483, 0.78, 18.317], [7.164, 8.814, 16.916], [0.294, 7.089, 18.654], [0.202, 9.637, 21.044], [0.195, 0.502, 22.519], [8.953, 7.054, 22.164], [0.302, 8.471, 17.106], [7.2, 4.389, 21.061], [5.837, 7.505, 17.594], [3.698, 2.944, 22.58], [0.205, 8.2, 22.578], [9.057, 9.884, 14.367], [9.049, 4.886, 16.842], [5.719, 8.527, 13.547], [0.268, 3.578, 15.045], [3.617, 5.152, 15.275], [8.881, 2.362, 16.912], [8.806, 6.245, 14.801], [9.374, 5.122, 12.924], [8.632, 7.538, 17.448]]}, "structure_after_r2SCAN": {"cell_angstrom": [10.5, 10.5, 28.0], "elements": "Si O O Si O O O O O O O O O O Si O O O O Si O Si O Si O O O Si O O Si O Si Si O O O O O Si O O Si Si Si Si Si O O O O O O Si Si O O O Si Si Si Si O O O O O O Si Si O O O O O Hf O O Hf Hf O O O Hf Hf O Hf O Hf O O Hf O O O O O O O O O O Hf Hf O Hf O Hf Hf Hf O O Hf O O O O O O O O Hf O O O O O O Hf O O Hf O Hf Hf O Hf O Hf Hf Hf O O O Ca O Ca O La O La O O", "tags": "011000001100101101111111010100100110011011101011111001101100001100000110122221121212221222111222221221211121111121112211121121211222111122212122111111111", "positions_angstrom": [[5.218, 5.362, 8.18], [1.132, 5.607, 11.335], [7.57, 3.894, 9.376], [4.324, 3.213, 6.291], [1.137, 1.319, 6.107], [6.629, 0.207, 6.309], [0.399, 10.289, 8.261], [4.559, 6.758, 7.621], [2.452, 3.475, 10.436], [2.615, 1.069, 12.121], [2.836, 3.386, 5.649], [2.194, 7.564, 6.837], [0.984, 8.498, 10.21], [7.838, 1.337, 8.427], [1.957, 2.253, 9.467], [9.314, 5.773, 10.226], [4.456, 1.588, 6.42], [9.212, 9.194, 10.188], [4.249, 9.903, 11.02], [1.023, 0.989, 11.88], [5.34, 5.464, 9.786], [3.96, 10.223, 9.434], [3.026, 1.042, 9.326], [6.296, 3.624, 13.628], [0.028, 6.51, 5.688], [0.266, 10.058, 12.259], [10.154, 7.907, 7.842], [10.065, 5.897, 11.658], [5.563, 3.87, 5.415], [4.366, 4.037, 7.714], [1.24, 2.892, 13.996], [4.326, 9.26, 6.468], [7.028, 4.199, 6.117], [9.043, 4.619, 9.142], [9.94, 7.498, 12.182], [3.38, 8.829, 8.833], [7.637, 2.713, 6.325], [4.437, 0.224, 13.686], [4.779, 3.254, 14.195], [1.472, 2.885, 6.386], [3.72, 5.405, 11.834], [7.246, 10.281, 12.61], [6.941, 1.259, 12.119], [0.607, 7.782, 6.519], [2.353, 4.588, 11.604], [0.201, 0.11, 6.64], [10.337, 8.794, 11.342], [6.104, 4.371, 12.196], [0.367, 1.915, 13.018], [7.144, 2.254, 13.4], [5.853, 6.945, 12.053], [1.792, 2.91, 7.977], [9.182, 0.542, 6.328], [5.329, 5.601, 11.425], [8.258, 2.405, 9.559], [9.522, 5.233, 7.738], [5.378, 1.568, 11.633], [0.792, 1.467, 10.366], [10.381, 8.952, 9.074], [7.81, 1.194, 6.825], [5.103, 0.162, 6.861], [3.623, 8.076, 7.408], [9.755, 3.131, 9.352], [7.991, 1.733, 10.975], [5.194, 0.178, 8.469], [0.514, 9.245, 5.804], [6.644, 5.122, 7.412], [0.252, 3.848, 5.912], [9.777, 5.136, 6.151], [4.162, 0.614, 12.135], [2.087, 3.978, 13.1], [8.309, 4.967, 5.429], [3.566, 1.801, 17.326], [5.375, 8.786, 20.505], [5.376, 6.067, 20.32], [1.878, 7.322, 21.902], [1.877, 6.068, 20.32], [7.038, 2.311, 18.492], [9.02, 6.246, 18.292], [5.373, 2.066, 21.894], [7.086, 10.233, 18.508], [3.623, 0.773, 22.258], [3.711, 10.144, 18.688], [7.124, 9.904, 20.791], [0.125, 4.659, 20.808], [1.872, 3.541, 20.512], [3.681, 8.619, 16.771], [7.122, 3.214, 22.328], [8.872, 2.066, 21.896], [8.875, 3.545, 20.515], [7.079, 4.451, 14.783], [4.242, 1.575, 15.301], [0.442, 2.085, 17.898], [7.124, 8.468, 22.324], [1.868, 0.818, 20.307], [8.879, 6.072, 20.327], [8.872, 0.819, 20.308], [1.877, 8.788, 20.504], [1.964, 9.983, 16.625], [0.123, 3.213, 22.33], [5.373, 0.815, 20.306], [2.335, 2.112, 14.881], [3.625, 4.656, 20.801], [1.987, 0.782, 18.152], [0.097, 4.838, 18.662], [5.188, 6.075, 18.259], [3.626, 8.47, 22.323], [1.919, 6.122, 18.163], [7.058, 3.741, 16.847], [0.069, 3.751, 16.832], [10.12, 8.337, 15.036], [3.581, 4.893, 18.762], [5.376, 7.32, 21.903], [5.264, 4.972, 16.619], [5.145, 10.251, 16.39], [5.895, 2.169, 16.325], [7.122, 0.772, 22.263], [3.628, 6.025, 22.275], [3.553, 7.352, 18.339], [1.897, 7.466, 16.527], [7.322, 8.519, 14.795], [3.626, 9.905, 20.787], [7.14, 5.141, 18.56], [1.861, 4.808, 16.611], [7.126, 6.025, 22.281], [4.175, 7.631, 15.091], [8.876, 8.791, 20.513], [0.084, 10.146, 18.573], [8.882, 1.112, 18.089], [5.375, 3.54, 20.509], [0.133, 6.026, 22.284], [1.872, 2.066, 21.895], [8.812, 10.404, 16.479], [5.425, 1.054, 18.13], [7.078, 9.09, 16.68], [0.229, 7.347, 18.379], [0.127, 9.906, 20.789], [0.12, 0.772, 22.264], [8.878, 7.323, 21.909], [0.244, 8.726, 16.852], [7.125, 4.659, 20.806], [5.735, 7.811, 17.37], [3.623, 3.214, 22.324], [0.13, 8.469, 22.323], [8.945, 10.138, 14.173], [9.005, 5.18, 16.588], [5.618, 8.66, 13.343], [0.163, 3.644, 14.871], [3.548, 5.431, 15.02], [8.792, 2.651, 16.756], [8.67, 6.473, 14.554], [9.394, 5.138, 12.851], [8.531, 7.835, 17.254]]}, "run_times": ["melt and quench of 2 cells with the learned potential PET-MAD, 64 runs (153 atoms): 2,078 to 5,791 s each on 4 vCPUs (AMD EPYC, Intel Xeon).", "r²SCAN relaxation, 127 runs (153 atoms): 92 to 796 s each on 16 vCPUs (AMD EPYC, Intel Xeon).", "HSE06 single point, 4 runs (153 atoms): 467 to 1,190 s each on 16 vCPUs (AMD EPYC, Intel Xeon)."]}